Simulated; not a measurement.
{"formula": "Cu2Al2Se3S", "space_group": "C2", "property": "band gap under pressure", "method": {"name": "r²SCAN, from cells of slightly less and more volume with the shape and atoms relaxed, at 0 K", "program": "dft", "known_error": "In our tests of r²SCAN on nine mostly stiff crystals without moments, the gap's dE/d ln V was on average 1.0 eV from the measured one and its dE/dP 7 meV per GPa, though a soft crystal's error per GPa can be many times that."}, "notes": ["The remaining notes are on the crystal's structure and ground state.", "r²SCAN puts Cu's and Ag's filled d levels too high, so such a compound's gap is typically 0.6 to 1.1 eV too narrow, and can close."], "structure": {"cell": {"a": 12.183, "b": 5.519, "c": 5.516, "beta": 116.53}, "sites": [["Cu", "4c", 0.1179, 0, 0.8518], ["Al", "4c", 0.1226, 0.4793, 0.3786], ["Se", "2a", 0, 0.7332, 0], ["Se", "4c", 0.2502, 0.734, 0.7502], ["S", "2b", 0, 0.2471, 0.5]], "relaxed_in": "r²SCAN", "starting_structure": "a calculated one from the Open Quantum Materials Database"}, "values": {"gap_slope_with_pressure_meV_per_GPa": 68.8, "gap_slope_with_log_volume_eV": -5.21, "least_direct_gap_slope_with_log_volume_eV": -5.21, "hydrostatic_bulk_modulus_GPa": 75.7}, "ground_state": {"method": "r²SCAN", "program": "dft", "energy_above_hull_meV_per_atom": 4, "band_gap_eV": 1.67, "magnetic_order": "none"}, "notes_on_the_results": {"notes": ["With 2% less and more volume (steps of 0.02 in ln V), and the shape and atoms relaxed, the pressure changes by +1.58 and −1.44 GPa, which is a bulk modulus of 75.7 GPa. Each 1% of volume changes a by 0.31%, b by 0.35% and c by 0.35%, and the angles too.", "The r²SCAN gap changes by +104 meV when squeezed and by −105 meV when stretched, so dE/d ln V is −5.21 eV and dE/dP is 68.8 meV per GPa.", "The gap stays direct, so the least direct gap has nearly the same slope."]}, "run_times": {"this_property": ["r²SCAN relaxation in a fixed cell, 7 runs (8 atoms, 245 k-points): from 11 s (2 steps) to 50 s (3 steps) on 16 vCPUs, summing to 3.4 min.", "r²SCAN single point with band energies, 3 runs (8 atoms, 60 k-points, bands at 76 k-points): 24 to 37 s each on 4 vCPUs, summing to 87 s.", "Together these used 60 vCPU-minutes."]}}